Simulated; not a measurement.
{"film": "amorphous ZnSnO₃", "guest": "Hf", "charge": "+4", "method": "Plane-wave PAW DFT in our DFT code, at Γ, in fixed periodic cells with one added atom of the guest. Many starts were proposed by a learned potential, and r²SCAN found every structure here, with a cutoff of 330 eV, coarse grids and a held total spin. Energies are single points at those structures, with a free spin and the program's search for lower electronic states, in r²SCAN, r²SCAN+rVV10 and PBEsol at 570 eV, and in HSE06 and DD-PBE0 at 510 eV. (The cutoffs are smooth, and the program's warnings quote their upper ends, 10% higher.) Another method may prefer another site, spin or path than r²SCAN's. DD-PBE0 is PBE0 with 1/ε∞ of exact exchange, here 0.24. A full shell with a wide gap was tested for a magnetic state only in r²SCAN. There is no spin–orbit coupling, and no thermal or zero-point term. A cell's highest filled and lowest empty Kohn–Sham levels are given where they lie at the guest, shifted for its images, which can put them outside the gap.", "cells": "The film is modelled by 6 periodic cells, with no surface, which were chosen from 8 for a low energy and a wide gap. First the learned potential PET-MAD-S 1.6 quenched them from the melt at a median rate of about 60 K/ps, with springs to keep hot anions from pairing. r²SCAN, in an earlier build of our DFT code, then aged each by keeping whichever of over 100 local disturbances lowered it, and r²SCAN+rVV10 relaxed it to zero stress. This record uses 2 of them.", "check_against_measurements": "This film and charge haven't been checked. In the method's main check, which it missed, singly charged ions' barriers in SiO₂ and As₂Se₃ were about a quarter too low. Six looser comparisons were from 56% too low to 31% too high, and four disputed or doubtful measurements were missed by factors of 2 to 9.", "known_errors": "Cells' barriers scatter by a median 21% of their mean. A missed chain leaves a barrier too high, and a missed site too low. Searched twice as hard from another seed, 11 barriers under 2.8 eV moved by a mean of 7% (37% at worst). Higher ones are usually too high: 11 moved by a mean of 12% (39% at worst), mostly downwards. The RPA, at r²SCAN's structures, differed from 113 full shells' barriers by a mean of 4%, and VASP's r²SCAN from 14 barriers by 1%. In cells four times as large, 9 barriers at charge +1 moved by a mean of 1.4%, and 3 other saddles weren't found again. Real films have rarer and deeper traps, and other defects, than a few small cells do.", "film_alone": {"atoms_in_a_cell": {"O": 63, "Sn": 21, "Zn": 21}, "density_g_per_cm3": 6.42, "r²SCAN_permittivity_at_Γ_as_a_median_of_three_cells": {"static": 15.03, "optical": 4.12}, "gap_at_Γ_eV": {"r²SCAN": 1.27, "r²SCAN+rVV10": 1.23, "PBEsol": 0.72, "HSE06": 2.41, "DD-PBE0": 3.04}}, "definitions": "A cell's barrier is the highest top on the lowest chain of hops found that takes the guest from its lowest site to a site at least 10 Å away, and counts from the lowest site. The search, in r²SCAN, pulled the guest from the low sites in many directions, ran elastic bands between some of them, converged the saddles that mattered, and relaxed to both sides of each. The other methods were run only at the first site and r²SCAN's one or two highest tops, so they can miss their own highest. It's that atom's own barrier, with no field and no other defect. The charge is the whole cell's, and the barrier has no correction for its images. The film's strain energy is that of its atoms as they stand, with the guest taken away, over the untouched film. Its lasting change compares the last site with the first, each emptied and relaxed. Two of the film's atoms count as bonded up to 0.33 Å over their covalent radii's sum, unless both are Si, Ge, B or P and they share two or more N, O or C neighbours. A bond is listed as broken or made only if their distance also changes by over 0.5 Å, and a metal's contacts with metals, Si or Ge aren't listed.", "this_charge's_mean_energy_over_the_stablest_at_mid-gap_eV": {"r²SCAN": 0.0, "HSE06": 0.0}, "mean_barrier_eV": {"r²SCAN": 4.2, "r²SCAN+rVV10": 4.22, "PBEsol": 3.89, "HSE06": 4.13, "DD-PBE0": 4.13}, "methods_spread_percent_of_r²SCAN's": 8, "methods_agree_on_the_cells'_order": true, "rates": {"about": "log₁₀ of the rate a second of such a move, from each method's mean barrier, with an assumed prefactor of 10¹³ a second, no field, and the film and the charge unchanged. An error of 0.2 eV is 1.5 powers of ten at 400 °C.", "100 °C": {"r²SCAN": -43.7, "r²SCAN+rVV10": -44.0, "PBEsol": -39.5, "HSE06": -42.8, "DD-PBE0": -42.8, "r²SCAN's_slowest_and_fastest_cells": [-49.1, -38.4]}, "400 °C": {"r²SCAN": -18.4, "r²SCAN+rVV10": -18.6, "PBEsol": -16.1, "HSE06": -17.9, "DD-PBE0": -17.9, "r²SCAN's_slowest_and_fastest_cells": [-21.4, -15.5]}}, "by_cell": {"cell 1": {"search": "8 paths that a learned potential proposed, 234 pulls and 7 bands met 167 sites and 37 converged saddles, in 12,231 force calls, of which the last 4,989 gained little or nothing.", "barrier_eV": {"r²SCAN": 4.6, "r²SCAN+rVV10": 4.6, "PBEsol": 4.16, "HSE06": 4.55, "DD-PBE0": 4.55}, "r²SCAN": {"lowest_site": {"film's_bonds_changed": {"broken": {"Zn–O": 6}, "made": {"Zn–O": 6}}, "neighbours_Å": "O 1.96, O 2.00, O 2.01, O 2.02, O 2.21, O 2.60", "guest's_Bader_charge_e": 2.7, "cell's_moment_μB": 0, "film's_strain_energy_eV": 7.4, "atoms_within_3.6_Å_of_the_guest_xyz": "O -1.83 -0.04 -0.69; O 0.98 1.49 -0.92; O 0.78 -1.55 -1.02; O 1.30 -0.56 1.45; O -1.16 -1.06 1.55; O -0.81 1.80 1.69; Zn -2.44 -1.80 0.21; Sn 0.34 -2.05 2.44; O 0.37 -0.43 -3.38; O 2.23 2.16 1.51; Zn 0.50 2.26 -2.59; O -1.68 -2.67 -1.45; Sn -0.21 -2.22 -2.72; Zn -1.93 0.39 2.95; Sn 2.87 2.04 -0.43"}, "highest_top": {"distance_from_the_lowest_site_Å": 6.9, "film's_bonds_changed_since_then": {"broken": {"Zn–O": 7, "Sn–O": 1}, "made": {"Zn–O": 10, "Sn–O": 1}}, "neighbours_Å": "O 2.02, O 2.02, O 2.13, O 2.18, O 2.21, O 2.24, O 2.82", "guest's_Bader_charge_e": 2.68, "cell's_moment_μB": 0, "film's_strain_energy_eV": 9.86, "atoms_within_3.6_Å_of_the_guest_xyz": "O 0.73 0.33 -1.85; O -1.80 -0.15 -0.89; O -1.09 -1.24 1.34; O 1.05 -1.85 -0.48; O 1.06 0.44 1.88; O -1.20 1.53 1.11; O 1.96 2.02 0.13; Sn 0.43 2.65 1.20; Zn 2.61 -0.21 -1.48; Zn -2.89 -0.32 0.85; Sn -1.29 -1.06 -2.55; O -0.30 2.80 -1.23; Sn 0.03 -0.94 3.05; Zn -0.84 -3.08 0.56; O 3.21 -0.46 0.35; O -1.42 -2.86 -1.52; O 1.14 -2.54 2.20; Sn 0.41 2.02 -2.94"}, "hops": [{"top_eV": 3.36, "neighbours_at_the_top_Å": "O 1.97, O 2.01, O 2.01, O 2.20, O 2.22, O 2.30, Zn 2.67", "next_site_eV": 2.77, "neighbours_there_Å": "O 1.94, O 2.04, O 2.06, O 2.13, O 2.23, O 2.27", "guest_moves_Å": 1.2, "film's_largest_move_Å": 3.8, "lesser_sites_passed": 3}, {"top_eV": 3.51, "neighbours_at_the_top_Å": "O 1.96, O 1.97, O 2.00, O 2.12, O 2.28, O 2.85", "next_site_eV": 1.28, "neighbours_there_Å": "O 1.94, O 2.04, O 2.06, O 2.08, O 2.31, O 2.36", "guest_moves_Å": 4.1, "film's_largest_move_Å": 2.4, "lesser_sites_passed": 5}, {"top_eV": 3.88, "neighbours_at_the_top_Å": "O 1.94, O 1.96, O 1.98, O 2.04, O 2.42, O 2.94", "next_site_eV": 1.66, "neighbours_there_Å": "O 2.01, O 2.01, O 2.05, O 2.07, O 2.19, O 2.24", "guest_moves_Å": 2.6, "film's_largest_move_Å": 2.8, "lesser_sites_passed": 6}, {"top_eV": 3.72, "neighbours_at_the_top_Å": "O 2.05, O 2.07, O 2.08, O 2.13, O 2.14, O 2.22, O 2.66", "next_site_eV": 2.62, "neighbours_there_Å": "O 2.00, O 2.01, O 2.06, O 2.07, O 2.18, O 2.28, O 3.01", "guest_moves_Å": 3.1, "film's_largest_move_Å": 1.9, "lesser_sites_passed": 5}, {"top_eV": 4.6, "neighbours_at_the_top_Å": "O 2.02, O 2.02, O 2.13, O 2.18, O 2.21, O 2.24, O 2.82", "next_site_eV": 1.76, "neighbours_there_Å": "O 1.94, O 1.97, O 2.06, O 2.06, O 2.15", "guest_moves_Å": 3.2, "film's_largest_move_Å": 1.7, "lesser_sites_passed": 3}, {"top_eV": 2.45, "neighbours_at_the_top_Å": "O 2.00, O 2.02, O 2.08, O 2.12, O 2.23, O 2.37, O 2.52, O 2.96", "next_site_eV": 1.03, "neighbours_there_Å": "O 1.95, O 2.10, O 2.10, O 2.16, O 2.27, O 2.28, O 2.29", "guest_moves_Å": 1.8, "film's_largest_move_Å": 1.6, "lesser_sites_passed": 2}], "film's_bonds_changed_at_the_end": {"broken": {"Zn–O": 11, "Sn–O": 2}, "made": {"Zn–O": 10, "Sn–O": 2}}, "lasting_change_in_the_film_eV": -1.73}}, "cell 2": {"search": "6 paths that a learned potential proposed, 217 pulls and 5 bands met 175 sites and 35 converged saddles, in 13,343 force calls, of which the last 5,337 gained little or nothing.", "barrier_eV": {"r²SCAN": 3.81, "r²SCAN+rVV10": 3.84, "PBEsol": 3.62, "HSE06": 3.7, "DD-PBE0": 3.7}, "r²SCAN": {"lowest_site": {"film's_bonds_changed": {"broken": {"Sn–O": 3, "Zn–O": 9}, "made": {"Sn–O": 4, "Zn–O": 11}}, "neighbours_Å": "O 1.91, O 2.08, O 2.10, O 2.10, O 2.29, O 2.29", "guest's_Bader_charge_e": 2.7, "cell's_moment_μB": 0, "film's_strain_energy_eV": 5.88, "atoms_within_3.6_Å_of_the_guest_xyz": "O -1.11 -1.55 -0.07; O -1.26 0.46 1.60; O 1.70 -1.20 0.25; O -0.31 1.76 -1.11; O 1.36 1.53 1.02; O 0.65 -0.61 -2.11; Zn -2.66 -0.97 1.07; Zn 1.37 -2.42 -1.39; Zn 3.09 0.55 0.35; O -2.92 0.75 -1.13; Sn 1.13 3.01 -0.37; Zn -0.48 -0.68 3.14; O 2.50 1.68 -1.38"}, "highest_top": {"distance_from_the_lowest_site_Å": 2.9, "film's_bonds_changed_since_then": {"broken": {"Sn–O": 1, "Zn–O": 6}, "made": {"Sn–O": 1, "Zn–O": 5}}, "neighbours_Å": "O 1.90, O 2.06, O 2.16, O 2.16, O 2.25, O 2.60, O 2.81", "guest's_Bader_charge_e": 2.66, "cell's_moment_μB": 0, "film's_strain_energy_eV": 7.96, "atoms_within_3.6_Å_of_the_guest_xyz": "O -0.71 0.44 -1.71; O -1.64 -0.13 1.23; O 1.32 0.74 1.54; O 1.52 -1.54 0.09; O 1.72 0.80 -1.21; O -1.12 2.31 0.38; O -1.43 -2.33 -0.63; Zn -0.05 1.99 2.08; Zn -1.82 1.99 -1.37; Sn 3.03 0.05 0.09; Zn -2.06 -0.94 -2.04; Zn 0.87 -2.84 -1.27; Zn 1.31 -0.07 -3.00; O 0.36 -1.73 -2.80; Zn -2.58 -1.94 0.97"}, "hops": [{"top_eV": 3.81, "neighbours_at_the_top_Å": "O 1.90, O 2.06, O 2.16, O 2.16, O 2.25, O 2.60, O 2.81", "next_site_eV": 0.74, "neighbours_there_Å": "O 2.00, O 2.01, O 2.06, O 2.08, O 2.25, O 2.41, O 2.65", "guest_moves_Å": 4.6, "film's_largest_move_Å": 3.0, "lesser_sites_passed": 13}, {"top_eV": 2.71, "top_is": "the highest point of a pull or a band, as no saddle converged", "neighbours_at_the_top_Å": "O 1.99, O 2.00, O 2.01, O 2.04, O 2.39, O 2.62, O 2.81", "next_site_eV": 0.91, "neighbours_there_Å": "O 2.00, O 2.02, O 2.10, O 2.12, O 2.14, O 2.22, O 2.90", "guest_moves_Å": 0.9, "film's_largest_move_Å": 1.6, "lesser_sites_passed": 2}, {"top_eV": 3.62, "top_is": "the highest point of a pull or a band, as no saddle converged", "neighbours_at_the_top_Å": "O 1.98, O 2.05, O 2.10, O 2.15, O 2.16, O 2.44", "next_site_eV": 0.81, "neighbours_there_Å": "O 2.00, O 2.03, O 2.04, O 2.15, O 2.17, O 2.24", "guest_moves_Å": 4.1, "film's_largest_move_Å": 4.2, "lesser_sites_passed": 2}, {"top_eV": 2.35, "top_is": "the highest point of a pull or a band, as no saddle converged", "neighbours_at_the_top_Å": "O 1.94, O 2.02, O 2.06, O 2.16, O 2.32, O 2.33, O 2.92", "next_site_eV": 0.77, "neighbours_there_Å": "O 2.00, O 2.03, O 2.03, O 2.16, O 2.19, O 2.25", "guest_moves_Å": 0.0, "film's_largest_move_Å": 0.5}, {"top_eV": 2.57, "neighbours_at_the_top_Å": "O 1.96, O 1.98, O 2.01, O 2.17, O 2.23, O 2.65, O 2.98", "next_site_eV": 0.51, "neighbours_there_Å": "O 1.93, O 2.06, O 2.11, O 2.14, O 2.22, O 2.25, O 2.61", "guest_moves_Å": 2.1, "film's_largest_move_Å": 2.2, "lesser_sites_passed": 1}, {"top_eV": 3.56, "neighbours_at_the_top_Å": "O 1.93, O 1.95, O 1.97, O 2.00, O 2.67", "next_site_eV": 2.89, "neighbours_there_Å": "O 1.97, O 2.00, O 2.01, O 2.02, O 2.12", "guest_moves_Å": 1.8, "film's_largest_move_Å": 2.2}], "film's_bonds_changed_at_the_end": {"broken": {"Zn–O": 24, "Sn–O": 9}, "made": {"Sn–O": 6, "Zn–O": 21}}, "lasting_change_in_the_film_eV": 1.15}}}, "doubts": ["Some of these results are doubtful; see the notes after them."], "notes_on_the_results": {"doubts": ["In cell 2 the guest leaves the film damaged, so a lower way probably exists, which may be a collective one."]}, "run_times": ["further relaxations at one charge, in r²SCAN at the searches' cutoff, in our DFT code, 2 runs (106 atoms): 84 to 86 s each on one H100.", "a stretch of the search for hops, in r²SCAN at the searches' cutoff, in our DFT code, 4 runs (106 atoms): 370 to 916 s each on one H100.", "searches for saddles and their ends with a learned potential, and not DFT, 4 runs (106 atoms): 309 to 763 s each on one shared H100.", "saddles from proposed paths, in r²SCAN at the searches' cutoff, in our DFT code, 2 runs (106 atoms): 198 to 225 s each on one H100.", "single points in r²SCAN, with the search for lower states, in our DFT code, 8 runs (105 to 106 atoms): 109 to 801 s each on 8 vCPUs (AMD EPYC 9755).", "single points in r²SCAN, then r²SCAN+rVV10, then PBEsol, with the search for lower states, in our DFT code, 5 runs (106 atoms): 191 to 235 s each on 8 vCPUs (AMD EPYC 9755).", "single points in HSE06, then DD-PBE0, with the search for lower states, in our DFT code, 5 runs (106 atoms): 29 to 39 s each on one H100.", "relaxations of the film with the guest taken out, in r²SCAN at the searches' cutoff, in our DFT code, 2 runs (105 atoms): 530 to 552 s each on 4 vCPUs (AMD EPYC 9755)."]}